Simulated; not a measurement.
{"formula": "TiS2", "space_group": "P-3m1", "property": "Seebeck coefficient against doping and temperature", "of": {"carriers": "holes"}, "method": {"name": "Boltzmann equation at a constant relaxation time, on HSE06's bands with spin–orbit coupling, as our own script fitted them to its levels and r²SCAN's", "program": "The DFT code and BoltzTraP2 26.3.1", "known_error": "In our tests on five undoped semimetals at 300 K, it had the wrong sign in two, and missed the measured coefficients by 8 to 79 μV/K, while it gave another, Fe₂VAl, a false gap of about 1 eV. In our tests on 16 doped crystals with gaps under 1 eV in r²SCAN, it missed 66 measured coefficients by 20 μV/K in the median, and nine in ten by under 70."}, "notes": ["BoltzTraP2 interpolated the bands from 337 k-points that symmetry leaves distinct, and misses further points near the edges by about 2 meV.", "The undoped values hang on the gap, and the coefficient above all on the assumption that electrons and holes have the same relaxation time. At 300 K they hold only for a perfect crystal, since a real one's defects can outnumber so few carriers. At 300 K the coefficient can be tens of μV/K off, since the sums count no state over 18 kT from the Fermi level.", "Each mass is that of one parabolic band with as many holes and the same conductivity or Seebeck coefficient. Those are of the holes alone, and count the undoped crystal's own among them.", "The values without an axis are for grains of all orientations side by side.", "While one sign of carrier conducts, the coefficient depends on how the relaxation time changes with energy, and not on its length. The second set of values has scattering in proportion to the density of states, which in doped crystals missed measurements by more, nearly always falling short, and sometimes had the wrong sign.", "Doping only moves the Fermi level in the static crystal's bands, which is crude at 10²¹ per cm³. Phonon drag and polarons are left out, and whether the crystal can be so doped or so heated isn't calculated."], "caution": "The crystal's structure or ground state is in some doubt; see the notes after the results.", "values": {"net_doping_per_cm3": [1e+18, 1e+19, 1e+20, 1e+21], "seebeck_coefficient_microvolt_per_K": {"300 K": [417, 232, 106, 42], "600 K": [484, 362, 195, 79], "900 K": [157, 336, 256, 109]}, "seebeck_coefficient_with_scattering_by_density_of_states_microvolt_per_K": {"300 K": [333, 148, 35, 28], "600 K": [426, 252, 91, 47], "900 K": [295, 294, 150, 66]}, "seebeck_coefficient_by_axis_microvolt_per_K": {"a": {"300 K": [416, 231, 102, 40], "600 K": [480, 353, 184, 75], "900 K": [146, 324, 244, 105]}, "c": {"300 K": [446, 272, 210, 51], "600 K": [547, 494, 308, 96], "900 K": [246, 430, 336, 128]}}, "conductivity_over_relaxation_time_1e18_per_ohm_m_s": {"300 K": [0.1, 0.98, 8.5, 56], "600 K": [0.096, 0.82, 7.5, 55], "900 K": [0.55, 0.92, 6.7, 54]}, "conductivity_over_relaxation_time_by_axis_1e18_per_ohm_m_s": {"a": {"300 K": [0.15, 1.4, 12, 67], "600 K": [0.14, 1.2, 10, 66], "900 K": [0.74, 1.2, 8.8, 65]}, "c": {"300 K": [0.0086, 0.085, 1.1, 35], "600 K": [0.019, 0.16, 2.0, 33], "900 K": [0.18, 0.3, 2.5, 32]}}, "undoped_seebeck_coefficient_microvolt_per_K": {"300 K": 372, "600 K": 179, "900 K": 116}, "undoped_seebeck_coefficient_with_scattering_by_density_of_states_microvolt_per_K": {"300 K": 881, "600 K": 434, "900 K": 287}, "undoped_seebeck_coefficient_by_axis_microvolt_per_K": {"a": {"300 K": 436, "600 K": 194, "900 K": 105}, "c": {"300 K": -551, "600 K": 17, "900 K": 204}}, "undoped_conductivity_over_relaxation_time_1e18_per_ohm_m_s": {"300 K": 5.5e-05, "600 K": 0.043, "900 K": 0.53}, "undoped_conductivity_over_relaxation_time_by_axis_1e18_per_ohm_m_s": {"a": {"300 K": 7.7e-05, "600 K": 0.059, "900 K": 0.71}, "c": {"300 K": 1.1e-05, "600 K": 0.011, "900 K": 0.17}}, "undoped_carriers_of_each_sign_per_cm3": {"300 K": 380000000000000.0, "600 K": 3.4e+17, "900 K": 4.9e+18}, "fermi_level_below_the_valence_band_top_eV": {"300 K": [-0.05, 0.01, 0.12, 0.32], "600 K": [-0.18, -0.06, 0.08, 0.31], "900 K": [-0.22, -0.16, 0.02, 0.3]}, "conductivity_mass_in_electron_masses": {"300 K": [0.28, 0.29, 0.33, 0.5], "600 K": [0.34, 0.34, 0.38, 0.51], "900 K": [0.4, 0.4, 0.42, 0.52]}, "seebeck_mass_in_electron_masses": {"300 K": [0.55, 0.59, 0.83, 1.4], "600 K": [0.82, 0.84, 0.99, 1.4], "900 K": [1.0, 1.0, 1.1, 1.3]}, "highest_power_factor_over_relaxation_time_1e10_W_per_m_K2_s": {"300 K": 12, "600 K": 38, "900 K": 67}, "doping_at_that_power_factor_per_cm3": {"300 K": 5e+20, "600 K": 5e+20, "900 K": 7e+20}, "seebeck_coefficient_at_that_power_factor_microvolt_per_K": {"300 K": 63, "600 K": 109, "900 K": 134}, "with_a_coefficient_of_at_least_100_microvolt_per_K": {"highest_power_factor_over_relaxation_time_1e10_W_per_m_K2_s": {"300 K": 9.9}, "doping_at_that_power_factor_per_cm3": {"300 K": 1e+20}, "seebeck_coefficient_at_that_power_factor_microvolt_per_K": {"300 K": 100}}, "gap_of_these_bands_eV": 0.57}, "structure": {"cell": {"a": 3.411, "c": 5.74}, "sites": [["Ti", "1a", 0, 0, 0], ["S", "2d", "1/3", "2/3", 0.2448]], "relaxed_in": "r²SCAN+rVV10", "starting_structure": "a measured one from the Crystallography Open Database"}, "ground_state": {"method": "r²SCAN+rVV10", "program": "dft", "energy_above_hull_meV_per_atom": 0, "magnetic_order": "none"}, "notes_on_the_results": {"notes": ["The bands are r²SCAN's, corrected by a fit to HSE06's own levels at 72 k-points. Near the edges the fit misses a point that is left out of it by about 2 meV, on average.", "The bands have a gap of 0.57 eV, against a gap of 0.10 eV in r²SCAN with spin–orbit coupling.", "Within 0.3 eV of their top, the valence bands have maxima at Γ (one valley), at Γ (one valley, 0.07 eV lower) and at Γ (one valley, 0.25 eV lower).", "The undoped crystal's own electrons and holes change the coefficient by 10 μV/K or more up to 10¹⁸ per cm³ at 600 K and up to 10¹⁹ at 900 K, and the second set's often at heavier doping and lower temperature too. Those values hang on the gap, and on giving electrons and holes the same relaxation time.", "The highest power factor is sought among the dopings of 10¹⁷ to 10²¹ per cm³ that give the coefficient the carriers' own sign, and leave the Fermi level within 0.5 eV of the gap. At 300 K its coefficient is under 100 μV/K in size, so the carriers' own conduction of heat would leave a poor thermoelectric.", "The remaining notes are on the crystal's structure and ground state.", "In r²SCAN+rVV10, a gap as narrow as this crystal's is often half the real one, or less."]}, "run_times": {"this_property": ["r²SCAN single point, 2 runs (3 atoms): 3 s (196 k-points) and 8 s (847 k-points) on 4 vCPUs.", "r²SCAN single point with band energies, 3 runs (3 atoms, 450 k-points): from 4 s (bands at 20 k-points) to 6 s (bands at 232 k-points) on 4 vCPUs, summing to 14 s.", "r²SCAN+SOC single point with band energies, 4 runs (3 atoms, 375 k-points): from 7 s (bands at 14 k-points) to 32 s (bands at 94 k-points) on 4 vCPUs, summing to 80 s.", "r²SCAN+SOC single point with band energies (3 atoms, 375 k-points, bands at 200 k-points): 9 s on 16 vCPUs (AMD EPYC).", "Gaussian-process model of a hybrid's correction to the bands, 3 runs: 1 s each on 4 vCPUs (AMD EPYC), summing to 3 s.", "HSE06+SOC single point with band energies, 2 runs (3 atoms, 144 k-points, light settings): 1.8 min (bands at 20 k-points) and 2.7 min (bands at 28 k-points) on 16 vCPUs (AMD EPYC).", "BoltzTraP2, band interpolation and Boltzmann transport (3 atoms, 6 bands, 337 irreducible k-points): 12 s on 4 vCPUs (AMD EPYC).", "BoltzTraP2, band interpolation and search for valleys (3 atoms, 6 bands, 337 irreducible k-points): 8 s on 4 vCPUs (AMD EPYC).", "Together these used 84 vCPU-minutes."]}}